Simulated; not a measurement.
{"formula": "Y6IrSe3S2", "space_group": "C2/m", "property": "electric field gradients and quadrupole couplings", "method": {"name": "r²SCAN", "program": "dft", "known_error": "These runs use's own PAW data, which differ from the ground state's."}, "notes": ["The gradients are for atoms at rest. Vzz is the tensor's principal value of largest size. A coupling is the size of eQVzz/h, for the isotope's tabulated quadrupole moment Q (Stone, IAEA, INDC(NDS)-0833, 2021). A site's number counts its element's sites in the structure's order.", "Spin–orbit coupling is left out, which can move the gradients at and beside Ir. In our tests it moved some heavy elements' by next to nothing, and Bi's in Bi₂Se₃ by over half."], "structure": {"cell": {"a": 17.768, "b": 3.979, "c": 8.154, "beta": 103.82}, "sites": [["Y", "4i", 0.1608, 0, 0.0907], ["Y", "4i", 0.1694, 0, 0.5712], ["Y", "4i", 0.4978, 0, 0.7706], ["Ir", "2a", 0, 0, 0], ["Se", "2c", 0, 0, 0.5], ["Se", "4i", 0.3293, 0, 0.1707], ["S", "4i", 0.3303, 0, 0.6623]], "relaxed_in": "r²SCAN", "starting_structure": "a calculated one from the Alexandria database"}, "values": {"sites": {"Y1": {"Vzz_1e21_V_per_m2": -6.57, "asymmetry": 0.14}, "Y2": {"Vzz_1e21_V_per_m2": 1.03, "asymmetry": 0.12}, "Y3": {"Vzz_1e21_V_per_m2": 4.07, "asymmetry": 0.3}, "Ir": {"Vzz_1e21_V_per_m2": -29.6, "asymmetry": 0.3, "Vzz_axis": "towards a neighbouring Y", "isotope": "191Ir", "quadrupole_coupling_size_MHz": 583, "highest_NQR_line_MHz": 296}, "Se1": {"Vzz_1e21_V_per_m2": 2.79, "asymmetry": 0.09}, "Se2": {"Vzz_1e21_V_per_m2": 1.56, "asymmetry": 0.36}, "S": {"Vzz_1e21_V_per_m2": -0.35, "asymmetry": 0.39, "isotope": "33S", "quadrupole_coupling_size_MHz": 0.58, "highest_NQR_line_MHz": 0.297}}}, "ground_state": {"method": "r²SCAN", "program": "dft", "energy_above_hull_meV_per_atom": 18, "magnetic_order": "none"}, "notes_on_the_results": {"notes": ["By Löwdin's projections in the DFT code, Ir's d orbitals hold 8.18 electrons, and dxy + dx²−y² − (dxz + dyz)/2 − dz² is +0.06, with z along the axis of Vzz. These counts move charge from anions to cations, so they compare only between sites with like neighbours, and to about 0.03 electron. A positive imbalance makes Vzz more positive, but uneven p orbitals, which aren't counted, often outweigh it.", "The gradient at Ir is less sure than the known error says.", "At Y1, Y2, Y3, Se1, Se2 and S, a coarser mesh of k-points may change the gradient by up to a quarter, or by 0.04 × 10²¹ V/m² where it is small."]}, "run_times": {"this_property": ["r²SCAN single point with electric field gradients (12 atoms, 756 k-points): 2.1 min on 4 vCPUs (Intel Xeon).", "r²SCAN single point with electric field gradients on a coarser k-mesh as a check (12 atoms, 405 k-points): 2.2 min on 4 vCPUs (Intel Xeon).", "r²SCAN single point (12 atoms, 405 k-points): 23 s on 16 vCPUs (AMD EPYC).", "Together these used 24 vCPU-minutes."]}}